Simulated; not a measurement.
{"formula": "Mn2Pd8Si", "space_group": "Immm", "property": "orbital make-up of the electronic states", "method": {"name": "r²SCAN, with Löwdin's projections of the states", "program": "our DFT code", "known_error": "In our tests on 61 crystals, our DFT code and VASP agreed within 0.05 eV on a centre and 1 point on a share nine times in ten, but another choice of orbitals often changes a share by 10 to 60% of itself, and typically moves a centre by 0.1 eV, or by 0.3 for an early metal's d and 0.7 for a metal's p."}, "notes": ["Our DFT code projects the states on free atoms' orbitals, made orthogonal by Löwdin's method, and our own script averages over energy, so counts and shares are approximate.", "A shell's centre is the mean energy of the middle 80% of its filled states, over all its element's atoms, and its marks are the means around their 10% and 90% points. Its count includes its share of the bonds, so a formally empty shell has one too.", "Energies are from the Fermi level, and states are counted down to −12 eV, or −17 for Si 3p. A shell may have gaps between its marks, so its centre is a mean and needn't be a level. Weight in a distant band can pull a mark far out, and the centre too.", "Densities of states are of both spins, and are converged to about 5%, except beside narrow peaks and in dips. Those at the Fermi level are averaged over about 0.1 eV, so beside a steep edge they take in its tail.", "The rest of the states lies in shells that aren't named, such as most elements' outer s, or in no orbital, as between the atoms. Most metals' empty p shells aren't projected on, so their neighbours' counts and shares take in part of that weight.", "The remaining notes are on the crystal's structure and ground state.", "r²SCAN can give a metal moments that are too large, or that the real one lacks, and can choose the wrong order."], "structure": {"cell": {"a": 4.425, "b": 5.649, "c": 13.264}, "sites": [["Mn", "4i", 0, 0, 0.1885], ["Pd", "4g", 0, 0.2475, 0], ["Pd", "4j", 0.5, 0, 0.3161], ["Pd", "8l", 0, 0.2596, 0.3651], ["Si", "2c", 0.5, 0.5, 0]], "relaxed_in": "r²SCAN", "starting_structure": "a calculated one from the Alexandria database"}, "values": {"filled_shells": {"Mn 3d": {"electrons_per_atom": 5.4, "centre_eV": -2.96, "lower_mark_eV": -4.6, "upper_mark_eV": -1.1}, "Pd 4d": {"electrons_per_atom": 9.4, "centre_eV": -2.78, "lower_mark_eV": -4.8, "upper_mark_eV": -0.9}, "Si 3p": {"electrons_per_atom": 2.6, "centre_eV": -4.44, "lower_mark_eV": -5.9, "upper_mark_eV": -1.0}}, "states_at_the_fermi_level_per_eV_per_atom": 0.29, "mean_states_per_eV_per_atom_in_ranges_from_the_fermi_level": {"−1.5 to 0 eV": 1.25, "−0.3 to 0 eV": 0.46, "0 to 0.3 eV": 0.26, "0 to 1.5 eV": 0.33}, "shares_at_the_fermi_level_percent": {"Pd 4d": 46, "Si 3p": 11, "Mn 3d": 10, "the rest": 33}, "states_at_the_fermi_level_per_eV_per_atom_of_its_element": {"Mn 3d": 0.16, "Pd 4d": 0.19, "Si 3p": 0.35}}, "ground_state": {"method": "r²SCAN", "program": "our DFT code", "energy_above_hull_meV_per_atom": 56, "magnetic_order": "antiferromagnetic"}, "notes_on_the_results": {"notes": ["Within 1.5 eV of the Fermi level the density of states, per eV and atom and averaged over about 0.1 eV, is highest (1.85) at −1.40 eV. Within 1.5 eV of the Fermi level it is lowest (0.25) at +0.20 eV."]}, "run_times": {"this_property": ["Our DFT code, r²SCAN single point with density of states (22 atoms, 168 k-points, 900-point k-mesh for the density of states, spin-polarised): 1.9 min on 16 vCPUs (AMD EPYC)."]}}